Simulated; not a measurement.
{"material": "amorphous Ge₀.₉Al₀.₁O₁.₉₅ on InAs", "family": "amorphous insulators on silicon, germanium and other cubic channels", "design": {"channel": "InAs", "host": "Ge", "guest": "Al", "share": 0.1, "nitrogen": 0}, "what": "one cell of amorphous Ge₀.₉Al₀.₁O₁.₉₅", "formula": "Al4Ge35O76", "method": "Quenched from the melt with the learned potential PET-MAD, which also gave the vibrations, and relaxed with its cell in r²SCAN (our DFT code). The gap with vibrations is from one snapshot, so its difference from the gap at rest is noisy. A gap is at Γ. It passes over one filled level for every 20 anions, and up to as many empty ones that are spread over fewer than ten atoms. The optical permittivity is from r²SCAN in VASP.", "check_against_measurements": {"summary": "This method failed its check, against internal photoemission from one group on 12 channels and photoemission from seven groups on silicon. Between channels, a change in the insulator's conduction edge over the channel's valence edge was 0.68 eV off (root mean square), where 0.5 was allowed and predicting no change gives 0.70. A change of insulator was 0.69 eV off for electrons, against 0.64, and 0.87 for holes, against 0.92. Without silica, both were about twice as far off as predicting no change. Against internal photoemission, the conduction edges of insulators other than silica lay 0.5 eV too low on silicon, on average, and 0.5 eV too high on germanium. Barriers for holes were 0.7 eV too high on average, and Al₂O₃'s and HfO₂'s on silicon 0.9 to 2.3 eV too high. Nine of the alloy channels weren't compared, SiGe among them. The channel's gap, which the barrier for electrons subtracts, is unchecked, as are the density, the permittivity and the bonds.", "properties": {}}, "caveats": ["By our own rule, a cell is partly crystallised if its cations' strongest Bragg peak is over half a perfect crystal's. Glassy ones have 0.15 to 0.4 of it, and some lie between.", "The hybrid's gaps of these glasses can miss those of real films by about 2 eV either way. Silica's is 9.9 eV against a measured 8.9 (Afanas'ev and Stesmans, 2000)."], "quench_ps": 13.8, "partly_crystallised": false, "density_g_cm3": 3.681, "optical_permittivity_zz": 2.63, "gap_ev": {"r2scan": 3.42, "hse06": 4.618, "dielectric_dependent_pbe0": 6.753, "dielectric_dependent_pbe0_with_vibrations": 6.461}, "cations": {"Al": {"anions_around": 4.0, "median_bond_angstrom": 1.747}, "Ge": {"anions_around": 4.057, "median_bond_angstrom": 1.75}}, "largest_force_left_ev_angstrom": 0.036, "structure_from_learned_potential": {"lattice_angstrom": [[12.062, 0.0, 0.0], [0.0, 12.062, 0.0], [0.0, 0.0, 12.062]], "sites_fractional": [["Ge", 0.2957, 0.3709, 0.0122], ["Ge", 0.6763, 0.0253, 0.3303], ["Ge", 0.0589, 0.536, 0.619], ["Al", 0.9573, 0.379, 0.4361], ["Ge", 0.9096, 0.6186, 0.3094], ["O", 0.0166, 0.0347, 0.5512], ["O", 0.1006, 0.0297, 0.9802], ["O", 0.6916, 0.6857, 0.0323], ["Ge", 0.1134, 0.188, 0.3053], ["O", 0.456, 0.7698, 0.8155], ["O", 0.8034, 0.6747, 0.3917], ["O", 0.7365, 0.9077, 0.3955], ["Ge", 0.8245, 0.435, 0.1166], ["O", 0.2416, 0.4164, 0.4748], ["O", 0.2341, 0.74, 0.6821], ["O", 0.9832, 0.426, 0.5659], ["O", 0.5006, 0.5767, 0.961], ["O", 0.5697, 0.5209, 0.1794], ["O", 0.0519, 0.1349, 0.1849], ["Al", 0.2116, 0.7313, 0.5389], ["O", 0.102, 0.5204, 0.9291], ["Ge", 0.893, 0.2477, 0.8229], ["Al", 0.0448, 0.7783, 0.1597], ["Ge", 0.5134, 0.8643, 0.7214], ["O", 0.7119, 0.4532, 0.0272], ["O", 0.5114, 0.9909, 0.7893], ["Ge", 0.9536, 0.6794, 0.8273], ["O", 0.3071, 0.1182, 0.8703], ["O", 0.4937, 0.8553, 0.094], ["Ge", 0.7546, 0.0572, 0.8935], ["O", 0.1537, 0.237, 0.6047], ["Ge", 0.1976, 0.6001, 0.0064], ["Ge", 0.4541, 0.7909, 0.4758], ["O", 0.4508, 0.8797, 0.5924], ["O", 0.1757, 0.8609, 0.485], ["O", 0.8202, 0.2978, 0.4614], ["O", 0.4875, 0.2235, 0.796], ["Ge", 0.4518, 0.1001, 0.8658], ["O", 0.8491, 0.5773, 0.1649], ["Ge", 0.8354, 0.6833, 0.0493], ["O", 0.9181, 0.2006, 0.6754], ["Ge", 0.6389, 0.2711, 0.7844], ["O", 0.1677, 0.4663, 0.6886], ["Ge", 0.4971, 0.7961, 0.2269], ["Ge", 0.1903, 0.032, 0.8669], ["O", 0.2553, 0.9012, 0.857], ["O", 0.8488, 0.7798, 0.8164], ["O", 0.6727, 0.2297, 0.6428], ["O", 0.6555, 0.1603, 0.8833], ["Ge", 0.3305, 0.1849, 0.1781], ["Ge", 0.7818, 0.8608, 0.7194], ["O", 0.7781, 0.3297, 0.8099], ["O", 0.8123, 0.3448, 0.2266], ["O", 0.4729, 0.5119, 0.4047], ["O", 0.2373, 0.2538, 0.267], ["O", 0.5752, 0.4032, 0.7835], ["Ge", 0.8832, 0.9652, 0.5043], ["O", 0.4134, 0.5418, 0.7447], ["O", 0.3503, 0.4382, 0.2579], ["O", 0.2829, 0.6703, 0.9006], ["O", 0.9374, 0.4866, 0.3461], ["O", 0.1605, 0.3174, 0.0266], ["O", 0.0138, 0.7071, 0.2821], ["O", 0.0239, 0.2661, 0.3805], ["O", 0.897, 0.608, 0.9416], ["O", 0.2725, 0.0626, 0.1297], ["O", 0.073, 0.7528, 0.8647], ["O", 0.4878, 0.0711, 0.0065], ["Ge", 0.5761, 0.974, 0.0666], ["Ge", 0.0948, 0.9625, 0.4362], ["Ge", 0.6917, 0.7641, 0.3815], ["O", 0.8546, 0.8558, 0.5935], ["O", 0.624, 0.992, 0.202], ["O", 0.2938, 0.5086, 0.0624], ["O", 0.3306, 0.3797, 0.8747], ["O", 0.1669, 0.0708, 0.3768], ["O", 0.9596, 0.9266, 0.3869], ["Ge", 0.2066, 0.7746, 0.8135], ["Ge", 0.4294, 0.3927, 0.7691], ["Ge", 0.4515, 0.545, 0.2613], ["Ge", 0.228, 0.359, 0.6108], ["O", 0.4517, 0.1455, 0.245], ["O", 0.615, 0.2991, 0.3336], ["O", 0.9366, 0.3806, 0.0478], ["O", 0.1402, 0.6948, 0.0899], ["O", 0.0171, 0.3167, 0.8416], ["O", 0.4614, 0.8691, 0.3486], ["O", 0.7009, 0.9609, 0.9882], ["O", 0.4101, 0.6791, 0.2235], ["O", 0.6478, 0.8136, 0.7025], ["O", 0.9125, 0.792, 0.0931], ["O", 0.4145, 0.2742, 0.4402], ["Ge", 0.5097, 0.2013, 0.3637], ["Ge", 0.7991, 0.2057, 0.5824], ["Al", 0.0623, 0.1387, 0.6483], ["Ge", 0.7534, 0.264, 0.3271], ["O", 0.3664, 0.3413, 0.6499], ["O", 0.3814, 0.2775, 0.0782], ["O", 0.7795, 0.125, 0.2996], ["O", 0.7912, 0.0755, 0.5212], ["O", 0.3428, 0.704, 0.4806], ["O", 0.6359, 0.7519, 0.2487], ["O", 0.8793, 0.1331, 0.912], ["Ge", 0.3654, 0.4075, 0.4028], ["Ge", 0.4267, 0.6345, 0.8501], ["O", 0.5904, 0.7315, 0.4786], ["O", 0.781, 0.9983, 0.7636], ["Ge", 0.6144, 0.562, 0.0478], ["O", 0.1047, 0.6338, 0.5257], ["Ge", 0.1301, 0.029, 0.1212], ["Ge", 0.0524, 0.3884, 0.9625], ["O", 0.58, 0.0871, 0.4206], ["O", 0.9643, 0.5943, 0.7149], ["O", 0.1018, 0.0627, 0.7604], ["O", 0.1036, 0.9057, 0.1866]]}, "structure_after_r2scan": {"lattice_angstrom": [[11.753, -0.086, 0.098], [-0.086, 12.133, 0.248], [0.098, 0.248, 12.236]], "sites_fractional": [["Ge", 0.3007, 0.3765, 0.0033], ["Ge", 0.6734, 0.0239, 0.3283], ["Ge", 0.0551, 0.5246, 0.6318], ["Al", 0.9664, 0.3758, 0.4372], ["Ge", 0.9103, 0.614, 0.3088], ["O", 0.0183, 0.0373, 0.5566], ["O", 0.0897, 0.0319, 0.9932], ["O", 0.6879, 0.693, 0.0361], ["Ge", 0.1187, 0.1864, 0.3055], ["O", 0.4825, 0.777, 0.8159], ["O", 0.8088, 0.6764, 0.3918], ["O", 0.7368, 0.9084, 0.3968], ["Ge", 0.8231, 0.4387, 0.1153], ["O", 0.2383, 0.4152, 0.4788], ["O", 0.2512, 0.7571, 0.687], ["O", 0.9891, 0.4188, 0.5653], ["O", 0.5001, 0.5787, 0.951], ["O", 0.5632, 0.5222, 0.1729], ["O", 0.0499, 0.1268, 0.1962], ["Al", 0.2111, 0.7337, 0.5515], ["O", 0.1026, 0.5249, 0.9254], ["Ge", 0.8867, 0.2462, 0.8253], ["Al", 0.0512, 0.7772, 0.159], ["Ge", 0.5054, 0.882, 0.7141], ["O", 0.7109, 0.4601, 0.0256], ["O", 0.4545, 0.9994, 0.7709], ["Ge", 0.9364, 0.6604, 0.8213], ["O", 0.2965, 0.1205, 0.8871], ["O", 0.4929, 0.8572, 0.1012], ["Ge", 0.7693, 0.0395, 0.8819], ["O", 0.1589, 0.231, 0.6115], ["Ge", 0.1983, 0.6008, 0.0037], ["Ge", 0.4535, 0.7883, 0.4793], ["O", 0.4448, 0.8804, 0.586], ["O", 0.1766, 0.8621, 0.4922], ["O", 0.8286, 0.2923, 0.4591], ["O", 0.4935, 0.2256, 0.8221], ["Ge", 0.4424, 0.0972, 0.8699], ["O", 0.8454, 0.5774, 0.1689], ["Ge", 0.8346, 0.6886, 0.0568], ["O", 0.9129, 0.1996, 0.6804], ["Ge", 0.6346, 0.2648, 0.7727], ["O", 0.1714, 0.4575, 0.6935], ["Ge", 0.4957, 0.7942, 0.232], ["Ge", 0.1783, 0.032, 0.8781], ["O", 0.2359, 0.8988, 0.8714], ["O", 0.8097, 0.7243, 0.7813], ["O", 0.6698, 0.2531, 0.6282], ["O", 0.6759, 0.1169, 0.8039], ["Ge", 0.3369, 0.1893, 0.1695], ["Ge", 0.789, 0.8523, 0.7187], ["O", 0.7654, 0.3225, 0.8236], ["O", 0.8082, 0.3426, 0.2219], ["O", 0.4756, 0.5063, 0.4009], ["O", 0.2402, 0.256, 0.254], ["O", 0.5796, 0.4035, 0.7623], ["Ge", 0.8815, 0.9686, 0.5063], ["O", 0.423, 0.5637, 0.7325], ["O", 0.341, 0.4415, 0.2619], ["O", 0.2814, 0.6752, 0.894], ["O", 0.9329, 0.4818, 0.3486], ["O", 0.1634, 0.3171, 0.0134], ["O", 0.0249, 0.6946, 0.2771], ["O", 0.0344, 0.2678, 0.3802], ["O", 0.8969, 0.613, 0.9541], ["O", 0.2772, 0.0661, 0.1293], ["O", 0.0495, 0.7555, 0.8319], ["O", 0.4996, 0.0696, 0.001], ["Ge", 0.5825, 0.9715, 0.0677], ["Ge", 0.1008, 0.9687, 0.4453], ["Ge", 0.6943, 0.7644, 0.3848], ["O", 0.8613, 0.8526, 0.5921], ["O", 0.6354, 0.9957, 0.1971], ["O", 0.2925, 0.5081, 0.0625], ["O", 0.3382, 0.4047, 0.8691], ["O", 0.179, 0.0749, 0.3822], ["O", 0.964, 0.9394, 0.3908], ["Ge", 0.1949, 0.7794, 0.811], ["Ge", 0.4339, 0.4171, 0.7579], ["Ge", 0.448, 0.545, 0.2608], ["Ge", 0.23, 0.3551, 0.614], ["O", 0.4615, 0.1569, 0.2373], ["O", 0.6158, 0.2978, 0.3487], ["O", 0.9404, 0.3858, 0.0517], ["O", 0.1386, 0.7026, 0.0722], ["O", 0.0101, 0.3227, 0.8404], ["O", 0.462, 0.8656, 0.3503], ["O", 0.7039, 0.9539, 0.9848], ["O", 0.4045, 0.6792, 0.2273], ["O", 0.6509, 0.8861, 0.6901], ["O", 0.9128, 0.7952, 0.1011], ["O", 0.4023, 0.266, 0.4364], ["Ge", 0.5053, 0.1984, 0.3642], ["Ge", 0.7965, 0.2051, 0.5825], ["Al", 0.0586, 0.1359, 0.6551], ["Ge", 0.7564, 0.2637, 0.3308], ["O", 0.3733, 0.3477, 0.6509], ["O", 0.3895, 0.2842, 0.0682], ["O", 0.7818, 0.1254, 0.3089], ["O", 0.7849, 0.0721, 0.5354], ["O", 0.3397, 0.6992, 0.4864], ["O", 0.6372, 0.7503, 0.2549], ["O", 0.8757, 0.1346, 0.9197], ["Ge", 0.3629, 0.4037, 0.4029], ["Ge", 0.429, 0.6462, 0.8427], ["O", 0.5925, 0.7303, 0.4858], ["O", 0.8476, 0.9525, 0.7996], ["Ge", 0.6109, 0.5668, 0.0428], ["O", 0.0964, 0.6405, 0.5551], ["Ge", 0.131, 0.0281, 0.1289], ["Ge", 0.0515, 0.3908, 0.9565], ["O", 0.5698, 0.0777, 0.4158], ["O", 0.9576, 0.5524, 0.7377], ["O", 0.0914, 0.0642, 0.7717], ["O", 0.1142, 0.9002, 0.1916]]}, "run_times": ["r²SCAN and HSE06 on the channel's crystal in our DFT code (8 atoms): 52 s on 16 vCPUs (AMD EPYC).", "melt, quench and vibrations of the glass with PET-MAD, 6 runs (115 atoms): 907 to 3,920 s each on 4 vCPUs (AMD EPYC, Intel Xeon).", "r²SCAN relaxation of the glass in our DFT code, 6 runs (115 atoms): 128 to 476 s each on 16 vCPUs (AMD EPYC, Intel Xeon).", "levels of the glass in our DFT code, once with HSE06 and twice with dielectric-dependent PBE0, 6 runs (115 atoms): 392 to 1,211 s each on 16 vCPUs (AMD EPYC).", "melt and quench of the insulator on the channel with PET-MAD, 10 runs (271 atoms): 634 to 6,049 s each on 16 vCPUs (AMD EPYC, Intel Xeon).", "r²SCAN relaxation of the stack in our DFT code, 10 runs (271 atoms): 343 to 614 s each on 16 vCPUs (AMD EPYC, Intel Xeon)."]}